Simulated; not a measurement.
{"material": "amorphous Si₇₀Ca₂₄Ba₆ oxynitride with 68% N", "nominal_atomic_percent": {"Ba": 2.64, "Ca": 10.58, "N": 38.03, "O": 17.89, "Si": 30.86}, "how_its_cells_were_made": "The learned potential PET-MAD-S 1.6 cooled 6 melts of about 100 atoms (starting temperature 3600 to 4100 K) at 80 to 90 K/ps, with its pressure corrected to DFT's, to 45% of their starting temperature, and then to 300 K in a few ps. VASP, in r²SCAN+rVV10 without spin, then relaxed each glass's atoms and volume at 0 K. Springs kept the hot anions from pairing. So fast a quench leaves more disorder than a real glass has, and the composition may really crystallise or unmix.", "cells": 6, "density": {"method": "The volume that VASP's r²SCAN+rVV10 gave after the learned potential's quench.", "known_error": "It was 4% from the measured density (root mean square) in 45 oxide glasses and dense films.", "g_per_cm3": 3.17}, "thermal_conductivity": {"method": "Calculated by the harmonic theory of Allen and Feldman, in r²SCAN+rVV10 without spin, by our plane-wave PAW DFT code. That relaxed each cell's atoms again at its volume, to 0.003 eV/Å, and found its force constants by perturbation theory, at 500 eV and Γ. They were interpolated to 4×4×4 wavevectors, with the long-ranged forces of the Born charges. A mode's diffusivity sums its couplings to the others by the heat flux, and we gave that sum's delta function a Gaussian's standard deviation of 1.5 meV, which is four spacings of the lower half of the modes. The modes have Bose–Einstein statistics, and the structure is frozen at every temperature. Anharmonicity, the long free paths of sound waves, any electrons' heat and a film's interfaces are left out.", "known_error": "It usually reads low, and it failed its check on films. For about 55 bulk oxide glasses at room temperature, it gave a median 0.8 of the measured value, and 0.65 to 1.1 for eight in ten. About a quarter of those were measured as diffusivities, which we multiplied by our own heat capacities. For 19 oxide and nitride films the median was 0.8 too, but that range was 0.5 to 1.6, and it predicted the changes between one laboratory's films no better than assuming none. In–Zn and In–Ga–Zn oxides read 0.45 to 0.75, and no oxide of Hf or Zr could be checked. Other temperatures are nearly unchecked, and the cold values can be much lower still, as Si₃N₄'s was at 100 K.", "numerical_tests": "In tests on three to fourteen oxide cells each, other k-points, a higher cutoff or HSE06 moved the value at 300 K by under 2%. Twice the atoms moved Al₂O₃'s by 2%, and SiO₂'s by −1 ± 8%. VASP's force constants, with our own sum, agreed within 3% in two cells.", "cautions": ["Some of these results are doubtful; see the notes after them."], "at_300_k_w_per_m_k": 0.948, "its_standard_error_over_the_cells": 0.02, "by_cell_at_300_k_w_per_m_k": {"1": 0.949, "2": 0.947, "3": 0.981, "4": 0.958, "5": 0.981, "6": 0.873}, "thermal_diffusivity_at_300_k_mm2_per_s": 0.475, "by_temperature_w_per_m_k": {"100 K": 0.417, "150 K": 0.619, "200 K": 0.764, "250 K": 0.87, "300 K": 0.948, "400 K": 1.05, "500 K": 1.12, "600 K": 1.16}, "notes_on_the_results": {"cautions": ["In cell 6, some interpolated modes away from Γ are imaginary, and are left out."]}}, "minimum_thermal_conductivity": {"method": "Cahill and Pohl's formula, for comparison, with the speeds of sound from Voigt's averages of VASP's r²SCAN+rVV10 elastic constants. For those a learned potential proposed how the ions follow a strain.", "known_error": "For about 75 oxides and nitrides, the value at 300 K was a median 1.0 times the measured one, and 0.7 to 1.6 for eight in ten. Such cells' Young's moduli average about a fifth under the measured ones, so the speeds are probably a tenth low.", "longitudinal_and_transverse_speeds_km_per_s": [7.22, 4.0], "at_300_k_w_per_m_k": 1.2, "at_high_temperature_w_per_m_k": 1.5}, "thermodynamics": {"method": "Our harmonic sums over the same r²SCAN+rVV10 modes of our DFT code, at constant volume.", "known_error": "They weren't checked against measurements. They leave out anharmonicity, expansion, the glass transition and the configurational entropy.", "heat_capacity_j_per_g_k": {"100 K": 0.217, "150 K": 0.348, "200 K": 0.46, "250 K": 0.554, "300 K": 0.631, "400 K": 0.743, "500 K": 0.816, "600 K": 0.865}, "vibrational_entropy_at_300_k_j_per_k_and_mole_of_atoms": 14.5, "zero_point_energy_mev_per_atom": 95.7}, "vibrations": {"method": "Our sums over the same harmonic r²SCAN+rVV10 modes and Allen–Feldman diffusivities of our DFT code, with the cells pooled. A participation ratio is 1 where all atoms share a mode's energy equally.", "known_error": "They weren't checked against measurements. In four cells of various glasses, VASP's wavenumbers agreed within about 5 cm⁻¹ (root mean square). So small a cell describes the lowest band poorly, and overstates a localised mode's participation ratio.", "columns": ["per cent of the modes", "their mean diffusivity in mm²/s", "per cent of the conductivity at 300 K", "their mean participation ratio at Γ", "per cent of the infrared intensity at Γ, by the Born charges of every cell"], "by_wavenumber_per_cm": {"0 to 100": [5.1, 0.706, 11.9, 0.1, 0.8], "100 to 200": [12.5, 0.624, 25.1, 0.28, 2.6], "200 to 300": [13.4, 0.578, 23.1, 0.41, 3.1], "300 to 400": [12.9, 0.493, 17.1, 0.46, 4.6], "400 to 500": [11.9, 0.396, 11.0, 0.44, 8.2], "500 to 600": [7.7, 0.291, 4.4, 0.37, 6.0], "600 to 700": [6.8, 0.221, 2.4, 0.3, 6.5], "700 to 800": [7.6, 0.194, 1.9, 0.25, 13.6], "800 to 900": [7.0, 0.194, 1.3, 0.2, 17.7], "900 to 1000": [6.0, 0.218, 1.0, 0.17, 19.5], "1000 to 1100": [5.5, 0.233, 0.7, 0.12, 10.5], "1100 to 1200": [3.2, 0.145, 0.2, 0.06, 5.9], "1200 to 1300": [0.5, 0.091, 0.0, 0.03, 0.9]}}, "dielectric_response": {"method": "Perturbation theory in r²SCAN+rVV10 by our DFT code, on a shifted 2×2×2 mesh, with the ions' part from the harmonic modes at Γ. One soft mode can dominate that part in a cell, so these are medians over every cell.", "known_error": "These weren't themselves checked against measurements. In 356 oxide cells both constants were a median 2% above those of a method in VASP, whose static constant erred by about 25% against measured oxides. That one was 1.6 to 1.8 times too high for five of nine films with much La or Zr, and only 0.4 to 0.6 of the four highest measured constants, those of Nb₂O₅, SrTa₂O₆, LaLuO₃ and a bismuth borate.", "electronic_dielectric_constant": 3.63, "static_dielectric_constant": 11.0, "mean_born_charges_e": {"Ba": 2.74, "Ca": 2.4, "N": -2.38, "O": -2.08, "Si": 3.09}}, "run_times": ["r²SCAN+rVV10 relaxation, perturbation theory with a field and Allen–Feldman sums in our DFT code, 6 runs (99 to 100 atoms): 383 to 472 s each on 16 vCPUs (AMD EPYC)."]}